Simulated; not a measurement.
{"formula": "InB5O8(OH)2", "space_group": "C2", "property": "lattice thermal conductivity", "of": {"temperature_K": 600}, "method": {"name": "the phonons' Boltzmann equation with three-phonon, four-phonon and isotope scattering, and wave-like tunnelling between branches, on forces from r²SCAN", "program": "The DFT code, phono3py 4.13 and FourPhonon 1.3, with our own scripts for the force constants", "known_error": "In our test of r²SCAN near 300 K on 44 crystals that are bonded in three dimensions, it lay typically 13% above single crystals' measured values and 50% above polycrystals', and one in ten was off by a factor of 2. None of those was a metal or a magnet, or held hydrogen."}, "notes": ["The crystal is taken as perfectly ordered, and any mixing of its elements on one kind of site, as in a solid solution, would usually lower the conductivity, and greatly if their masses differ widely.", "The conductivity is a mean over directions, for the perfect lattice as it is at 0 K, whether or not that survives to this temperature.", "The force constants were fitted to the forces in 142 randomly displaced supercells, with Born charges found by perturbation theory with r²SCAN.", "The strongest bonds set the cubic forces' share, which says little of a loosely held atom.", "The carriers' medians are weighted by the heat that each mode carries, and that of the free path needn't be the product of the other two. These medians follow whichever modes still carry the heat, so more scattering can raise them.", "Branches are counted from the lowest at each wavevector.", "The phonons' mesh has 350 wavevectors, and a listed mode's share of the heat is that of all its equivalent wavevectors together. The modes nearest Γ also stand for the longer waves that the mesh misses, so their shares, and those of the lowest frequencies, depend on the mesh.", "Tunnelling between branches is in the conductivity, and is left out of the shares of the heat and of the medians.", "Hydrogen's zero-point motion is large, and its effect on the force constants is left out. In our test, r²SCAN gave LiH 1.5 times its measured conductivity, and NaH 3 times a pressed pellet's.", "Wavevectors q are in the reciprocal axes of the conventional cell.", "The remaining notes are on the crystal's structure and ground state.", "The gap in r²SCAN is typically 20 to 30% too narrow, by our tests."], "structure": {"cell": {"a": 4.377, "b": 7.856, "c": 8.594, "beta": 104}, "sites": [["In", "2a", 0, 0.0009, 0], ["H", "4c", 0.2197, 0.4819, 0.4248], ["B", "2b", 0, 0.7451, 0.5], ["B", "4c", 0.0966, 0.6725, 0.2246], ["B", "4c", 0.1129, 0.343, 0.22], ["O", "4c", 0.1403, 0.646, 0.3953], ["O", "4c", 0.1831, 0.5116, 0.1558], ["O", "4c", 0.2289, 0.3207, 0.819], ["O", "4c", 0.2395, 0.7075, 0.8501], ["O", "4c", 0.2466, 0.8525, 0.6037]], "relaxed_in": "r²SCAN", "starting_structure": "a calculated one from the Materials Cloud three-dimensional crystals database, as copied in the data set Massive Atomic Diversity"}, "values": {"conductivity_W_per_m_K": 7.0, "conductivity_by_axis_W_per_m_K": {"a": 7.2, "b": 7.3, "c": 6.5}, "principal_conductivities_W_per_m_K": [6.3, 7.3, 7.3], "isotopically_pure_conductivity_W_per_m_K": 7.0, "conductivity_in_100_nm_grains_W_per_m_K": 5.3, "conductivity_by_axis_within_one_100_nm_grain_W_per_m_K": {"a": 5.8, "b": 5.8, "c": 4.5}, "frequency_below_which_heat_is_carried_in_100_nm_grains_cm-1": {"50%": 118, "90%": 457}, "percent_of_heat_by_the_lowest_three_branches_in_100_nm_grains": 58, "lattice_thermal_diffusivity_mm2_per_s": 1.8, "isochoric_heat_capacity_MJ_per_m3_K": 3.94, "heat_carriers": {"median_free_path_nm": 31, "median_speed_km_per_s": 4.5, "median_lifetime_ps": 6.3, "percent_of_heat_capacity_that_carries_half_the_heat": 0.49}, "frequency_below_which_heat_is_carried_cm-1": {"50%": 99, "90%": 359}, "percent_of_heat_by_frequency_cm-1": {"0 to 100": 52, "100 to 200": 23, "200 to 300": 11, "300 to 400": 6, "400 to 500": 2, "500 to 600": 2, "over 600": 4}, "percent_of_heat_by_branch": {"1": 20, "2": 29, "3": 20, "4": 2, "5": 3, "6": 2, "7 to 54": 24}, "modes_that_carry_the_most_heat": [{"branch": 3, "at": "q = (0, 0, 1/5)", "equivalent_wavevectors": 2, "frequency_cm-1": 77, "speed_km_per_s": 9.4, "lifetime_ps": 15, "percent_of_heat": 5.8}, {"branch": 2, "at": "q = (0, 1/5, 1/5)", "equivalent_wavevectors": 4, "frequency_cm-1": 69, "speed_km_per_s": 5.4, "lifetime_ps": 17, "percent_of_heat": 4.1}, {"branch": 2, "at": "q = (0, 1/5, 0)", "equivalent_wavevectors": 2, "frequency_cm-1": 45, "speed_km_per_s": 5.2, "lifetime_ps": 26, "percent_of_heat": 3.4}, {"branch": 3, "at": "q = (1/7, 0, 0)", "equivalent_wavevectors": 2, "frequency_cm-1": 99, "speed_km_per_s": 7.6, "lifetime_ps": 8.0, "percent_of_heat": 2.9}, {"branch": 3, "at": "q = (0, 1/5, 0)", "equivalent_wavevectors": 2, "frequency_cm-1": 86, "speed_km_per_s": 8.8, "lifetime_ps": 6.5, "percent_of_heat": 2.4}, {"branch": 2, "at": "q = (1/7, 0, −1/5)", "equivalent_wavevectors": 2, "frequency_cm-1": 64, "speed_km_per_s": 4.9, "lifetime_ps": 17, "percent_of_heat": 2.4}, {"branch": 3, "at": "q = (1/7, 0, −1/5)", "equivalent_wavevectors": 2, "frequency_cm-1": 109, "speed_km_per_s": 7.9, "lifetime_ps": 6.4, "percent_of_heat": 2.3}, {"branch": 2, "at": "q = (1/7, 1/5, 0)", "equivalent_wavevectors": 4, "frequency_cm-1": 76, "speed_km_per_s": 4.7, "lifetime_ps": 11, "percent_of_heat": 2.3}], "heat_capacity_weighted_anharmonic_linewidth_percent_of_frequency": 3.8, "cubic_forces_at_classical_thermal_displacements_percent_of_harmonic": 15, "four_phonon_percent_of_heat_carrying_phonons_scattering": 14, "tunnelling_percent_of_conductivity": 16}, "ground_state": {"method": "r²SCAN", "program": "dft", "energy_above_hull_meV_per_atom": 0, "magnetic_order": "none"}, "notes_on_the_results": {"notes": ["The direction of the lowest principal value lies 10° from the normal to a and b.", "The conductivity would be 15% higher without four-phonon scattering, and unchanged in the relaxation-time approximation.", "Our own correction for the longest sound waves, which phono3py's mesh samples poorly, gives 15% of the conductivity.", "The grains' walls are taken to scatter every phonon. The conductivity in grains includes 1.1 W/(m K) of tunnelling, which was calculated again with the walls' scattering added to the modes' widths. The values by axis within one grain include tunnelling.", "Tunnelling isn't calculated again for the mean values without four-phonon scattering and with one isotope of each element, but is held at 1.1 W/(m K).", "By the fitted force constants, the lowest optical mode at Γ is 168 cm⁻¹, moving the atoms mostly along b, with 64% of its kinetic energy on In and 28% on O; and the lowest mode of the waves that double the cell, at q = (0, 0, 1/2), is 91 cm⁻¹, moving the atoms mostly along a, with 59% of its kinetic energy on In and 31% on O. A mode can be low because its atoms are heavy, so these shares needn't show which atom is held most loosely.", "A separate calculation of its harmonic spectrum, by frozen waves, found no imaginary mode at its own wavevectors."]}, "run_times": {"this_property": ["Drawing of randomly displaced supercells: 5 s on 4 vCPUs (AMD EPYC).", "r²SCAN single point, 94 runs: from 5 s (72 atoms, 2×2×2 k-mesh) to 10 s (90 atoms, 6 k-points) on 16 vCPUs (AMD EPYC), summing to 11 min.", "r²SCAN single point, 52 runs: from 9 s (54 atoms, 6 k-points) to 19 s (54 atoms, 12 k-points) on 4 vCPUs (AMD EPYC), summing to 13 min.", "r²SCAN DFPT permittivity and Born charges with their ground state (18 atoms, 75 k-points, further k-points of its own for the field's response): 10 s on 16 vCPUs (AMD EPYC).", "phono3py and FourPhonon, phonon Boltzmann transport with three-phonon scattering and randomly sampled four-phonon processes, after a fit of force constants to given forces (18 atoms, 350 three-phonon q-points): 9.2 min on 16 vCPUs (Intel Xeon).", "Together these used 6.3 vCPU-hours."]}}